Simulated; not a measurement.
{"formula": "Mg2SnSiN4", "space_group": "I-42m", "property": "thermal expansion", "method": {"name": "the quasi-harmonic approximation to first order (Grüneisen's relation), by finite displacements in r²SCAN", "program": "The DFT code for the forces and stresses, with our own scripts for the phonons and their sums", "known_error": "In our test of r²SCAN on 31 insulators without moments, mostly simple and all bonded in three dimensions, the mean coefficient near 300 K was typically 9% from the measured one, and nine in ten were within 20%, while the seven whose axes were compared, all uniaxial, were typically 1 × 10⁻⁶/K off along an axis and 4 at worst, which a crystal that expands more may exceed."}, "notes": ["The phonons are frozen waves at 3 special wavevectors, in supercells of up to 32 atoms, with the crystal pulled and pushed by up to 0.8%.", "The modes and the stiffness are kept as at 0 K, so above 300 K a real crystal's coefficient usually rises further than these do.", "The full quasi-harmonic approximation, which lets the crystal soften as it swells and here, as a simplification, takes each frequency as a straight line in the strain, tends to overshoot in insulators.", "The listed modes are at the volume of 0 K, and their Grüneisen parameters are for pressure from all sides. A single mode's is less sure than a group's, above all at a low frequency.", "Left out are defects, melting and other changes of phase, and any anharmonicity beyond the modes' shift with strain.", "A mean coefficient is over the directions, and at one temperature unless a range is named. The bulk moduli are Reuss's bound. Those at 0 and 300 K are the static lattice's at those temperatures' volumes, so they have only the softening that comes from swelling. The modes are grouped by frequency, and their Grüneisen parameters are weighted by heat capacity. Those, the thermal pressures and any compliances are at the volume of 0 K with zero-point motion, and the mean coefficient is the thermal pressure over three times the modulus there.", "Wavevectors q are in the reciprocal axes of the conventional cell.", "The values leave out spin–orbit coupling.", "The remaining notes are on the crystal's structure and ground state.", "The gap in r²SCAN is typically 20 to 30% too narrow, by our tests."], "caution": "Some of these results are doubtful; see the notes after them.", "structure": {"cell": {"a": 4.511, "c": 9.482}, "sites": [["Mg", "4d", 0, 0.5, 0.25], ["Sn", "2a", 0, 0, 0], ["Si", "2b", 0, 0, 0.5], ["N", "8i", 0.2196, 0.2196, 0.3866]], "relaxed_in": "r²SCAN", "starting_structure": "a calculated one from the Alexandria database"}, "values": {"mean_linear_expansion_at_300_K_1e-6_per_K": 4.1, "expansion_by_axis_at_300_K_1e-6_per_K": {"a": 3.7, "b": 3.7, "c": 4.7}, "thermal_pressure_by_axis_at_300_K_MPa_per_K": {"a": 1.9, "b": 1.9, "c": 2.0}, "compliances_at_0_K_per_TPa": {"S11 + S12": 3.8, "S13": -1.81, "S33": 5.91}, "mean_linear_expansion_by_temperature_1e-6_per_K": {"100 K": null, "200 K": 2.4, "300 K": 4.1, "400 K": 5.0, "500 K": 5.6, "700 K": 6.2, "1000 K": 6.5, "1300 K": 6.7}, "mean_linear_expansion_from_300_to_1000_K_1e-6_per_K": 5.9, "fully_quasi_harmonic_expansion_at_300_K_1e-6_per_K": 4.1, "mean_gruneisen_parameter_at_300_K": 0.85, "mean_frequency_by_third_of_the_modes_cm-1": {"lowest": 214, "middle": 465, "highest": 694}, "gruneisen_parameter_by_third_of_the_modes": {"lowest": 0.3, "middle": 1.3, "highest": 1.2}, "part_of_mean_expansion_by_third_of_the_modes_1e-6_per_K": {"lowest": 0.7, "middle": 2.1, "highest": 1.3}, "thermal_pressure_at_300_K_MPa_per_K": 1.9, "zero_point_swelling_percent_of_volume": 0.81, "volume_at_300_K_Å3_per_atom": 12.18, "density_at_300_K_g_per_cm3": 4.29, "static_bulk_modulus_GPa": 164, "bulk_modulus_at_0_K_GPa": 160, "bulk_modulus_at_300_K_GPa": 159, "heat_capacity_at_constant_pressure_at_300_K_J_per_K_mol_atoms": 16.8, "specific_heat_at_300_K_J_per_g_K": 0.534, "calculated_wavevectors": [{"at": "q = (1/4, 0, 1/4)", "percent_of_zone": 25.0, "modes_as_cm-1_and_gruneisen_parameter": [[82, -0.1], [108, 0.4], [138, 0.8], [223, 0.26], [228, 0.24], [235, 0.5], [303, 0.59], [339, 0.73], [348, 0.82], [414, 1.19], [417, 1.06], [445, 1.4], [513, 1.49], [517, 1.65], [533, 1.57], [566, 1.15], [585, 1.34], [608, 1.29], [630, 1.1], [637, 1.23], [732, 1.45], [763, 1.32], [768, 1.19], [838, 1.16]]}, {"at": "q = (1/4, 0, 3/4)", "percent_of_zone": 25.0, "modes_as_cm-1_and_gruneisen_parameter": [[111, -0.1], [137, 0.4], [149, 0.5], [229, 0.09], [238, 0.31], [283, 0.64], [290, 0.28], [324, 0.75], [329, 0.97], [390, 1.13], [410, 1.28], [430, 1.27], [516, 1.59], [522, 1.72], [532, 1.54], [564, 1.27], [570, 1.2], [608, 1.21], [638, 1.19], [646, 1.25], [733, 1.44], [766, 1.28], [785, 1.15], [817, 1.2]]}, {"at": "q = (1/2, 1/4, 1/4)", "percent_of_zone": 50.0, "modes_as_cm-1_and_gruneisen_parameter": [[122, -0.4], [142, 0.2], [153, 0.2], [220, 0.1], [224, 0.15], [246, 0.31], [285, 0.47], [326, 0.76], [353, 1.11], [398, 1.17], [424, 1.29], [439, 1.35], [504, 1.72], [514, 1.64], [536, 1.42], [539, 1.54], [587, 1.27], [618, 1.11], [628, 1.07], [640, 1.15], [737, 1.43], [745, 1.34], [782, 1.18], [811, 1.21]]}]}, "ground_state": {"method": "r²SCAN", "program": "dft", "energy_above_hull_meV_per_atom": 74, "magnetic_order": "none"}, "notes_on_the_results": {"notes": ["As a check, a set that samples the zone more coarsely (3 special wavevectors, in supercells of up to 16 atoms) gives a mean coefficient of 3.9 × 10⁻⁶/K and a mean Grüneisen parameter of 0.82, both at 300 K. Along an axis the two sets' coefficients differ by up to 0.6 × 10⁻⁶/K. Both sets were chosen by the learned potentials PET-OMAD and PET-MAD, which give 3.7 and 4.1 × 10⁻⁶/K for the mean coefficient at 300 K, on structures that the potentials relaxed and DFT didn't.", "At 100 K these wavevectors give a mean coefficient of 0.5 × 10⁻⁶/K, which may be far off and isn't counted as a result, since they stand poorly for the lowest modes.", "In the coarser set of wavevectors, the Grüneisen parameters of the groups of modes differ by up to 0.08, and their mean frequencies by up to 2%.", "Modes with a negative Grüneisen parameter cancel 2% of what the rest adds to the mean coefficient. In the coarser set that share is 4%.", "In DFT the crystal has no imaginary mode at the wavevectors that were calculated for these numbers, near the volume that zero-point motion gives it. It is stable throughout the zone in the learned potentials PET-OMAD, PET-MAD and PET-OMat, on structures that the potentials relaxed and DFT didn't.", "A separate calculation of its harmonic spectrum, by frozen waves, found no imaginary mode at its own wavevectors."]}, "run_times": {"this_property": ["The learned potential PET-OMAD, relaxation, and quasi-harmonic phonons in supercells (8-atom unit cell): 90 s on 4 vCPUs (Intel Xeon).", "The learned potential PET-MAD, relaxation, and quasi-harmonic phonons in supercells (8-atom unit cell): 1.7 min on 4 vCPUs (Intel Xeon).", "The learned potential PET-OMat, relaxation, and quasi-harmonic phonons in supercells (8-atom unit cell): 90 s on 4 vCPUs (Intel Xeon).", "r²SCAN single point, 14 runs (8 atoms, 245 k-points): 7 to 17 s each on 4 vCPUs (Intel Xeon), summing to 3.0 min.", "r²SCAN single point, 292 runs: from 5 s (16 atoms, 128 k-points) to 49 s (32 atoms, 72 k-points) on 16 vCPUs, summing to 1.7 h.", "Together these used 28 vCPU-hours."]}}